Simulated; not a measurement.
{"formula": "LaCrTiO6", "space_group": "P-31c", "property": "Bader charges", "method": {"name": "r²SCAN+U (U = 1 eV on Cr and 1.4 eV on Ti), with Bader's analysis of the density", "program": "our DFT code", "known_error": "In our tests on over 100 crystals, our DFT code's and VASP's mean charges of an element differed by 0.01 e in the median, and by about 0.3 e at most, in perchlorates, where our DFT code's match a calculation with all the electrons."}, "notes": ["A Bader charge is not an oxidation state: in a salt it's usually smaller, and in an alloy it also counts how the atoms share the space.", "Our own script averages the atoms' charges, and gives any maximum of the density on a bond between two like atoms of a non-metal or metalloid to those atoms.", "The remaining notes are on the crystal's structure and ground state.", "r²SCAN+U can choose the wrong magnetic order, or give one to a crystal that really has none."], "structure": {"cell": {"a": 5.046, "c": 10.311}, "sites": [["La", "2b", 0, 0, 0], ["Cr", "2c", "1/3", "2/3", 0.25], ["Ti", "2d", "2/3", "1/3", 0.25], ["O", "12i", 0.0126, 0.3864, 0.1468]], "relaxed_in": "r²SCAN+U (U = 1 eV on Cr and 1.4 eV on Ti)", "starting_structure": "a calculated one from the Open Quantum Materials Database"}, "values": {"mean_charges_e": {"La": 2.3, "Cr": 2.23, "Ti": 2.38, "O": -1.15}, "mean_basin_volumes_Å3": {"La": 19.0, "Cr": 6.2, "Ti": 6.7, "O": 13.6}}, "ground_state": {"method": "r²SCAN+U", "program": "our DFT code", "energy_above_hull_meV_per_atom": 115, "magnetic_order": "ferromagnetic"}, "notes_on_the_results": {"notes": ["The remaining notes are on the crystal's structure and ground state.", "In our tests on oxides of tetravalent or pentavalent Cr, so narrow a gap in r²SCAN with a U was typically a quarter of HSE06's. So it may be several times too narrow, though the only one that we could set against measurement was too wide."]}, "run_times": {"this_property": ["Our DFT code, r²SCAN+U single point with Bader charges (18 atoms, 256 k-points, spin-polarised): 15 s on 16 vCPUs (AMD EPYC)."]}}